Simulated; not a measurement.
{"formula": "Cs3SmHo2S6", "space_group": "C2/m", "property": "orbital make-up of the electronic states", "method": {"name": "r²SCAN+rVV10, with Löwdin's projections of the states", "program": "our DFT code", "known_error": "In our tests on 61 crystals, our DFT code and VASP agreed within 0.05 eV on a centre and 1 point on a share nine times in ten, but another choice of orbitals often changes a share by 10 to 60% of itself, and typically moves a centre by 0.1 eV, or by 0.3 for an early metal's d and 0.7 for a metal's p."}, "notes": ["Our DFT code projects the states on free atoms' orbitals, made orthogonal by Löwdin's method, and our own script averages over energy, so counts and shares are approximate.", "A shell's centre is the mean energy of the middle 80% of its filled states, over all its element's atoms, and its marks are the means around their 10% and 90% points. Its count includes its share of the bonds, so a formally empty shell has one too.", "Energies are from the valence-band top, and states are counted down to −17 eV. A shell may have gaps between its marks, so its centre is a mean and needn't be a level. Weight in a distant band can pull a mark far out, and the centre too.", "The shares of the highest filled and the lowest empty state are means over any states that are degenerate with them. Those within 0.3 eV can differ, since a flatter band nearby can outweigh that state.", "The rest of the states lies in shells that aren't named, such as most elements' outer s, or in no orbital, as between the atoms. Most metals' empty p shells aren't projected on, so their neighbours' counts and shares take in part of that weight.", "The empty d shell of Cs isn't projected on, so the other atoms' shares take in part of that weight.", "The d shells of Sm and Ho are wide enough to take in part of the neighbours' states, so their weight in the filled states can be too high.", "These states are calculated without spin–orbit coupling, which would split Cs 5p.", "The remaining notes are on the crystal's structure and ground state.", "Sm and Ho are calculated as trivalent, with their 4f electrons held in the core, so those moments and levels are left out. Their PAW files are pslibrary's, regenerated with an added f projector that was set by agreement with VASP.", "Sm's empty 4f level may really lie below the conduction band, and narrow the gap.", "The gap in r²SCAN+rVV10 is usually too narrow, unless a real 4f level lies inside it."], "structure": {"cell": {"a": 7.051, "b": 12.213, "c": 8.362, "beta": 106.32}, "sites": [["Cs", "2a", 0, 0, 0], ["Cs", "4g", 0, 0.3346, 0], ["Sm", "2d", 0, 0.5, 0.5], ["Ho", "4h", 0, 0.1667, 0.5], ["S", "4i", 0.2209, 0, 0.683], ["S", "8j", 0.2312, 0.3299, 0.6837]], "relaxed_in": "r²SCAN+rVV10", "starting_structure": "a calculated one from the Alexandria database"}, "values": {"filled_shells": {"Cs 5p": {"electrons_per_atom": 6.0, "centre_eV": -7.98, "lower_mark_eV": -8.6, "upper_mark_eV": -7.6}, "Sm 5d": {"electrons_per_atom": 1.8, "centre_eV": null, "lower_mark_eV": null, "upper_mark_eV": -1.0}, "Ho 5d": {"electrons_per_atom": 1.8, "centre_eV": null, "lower_mark_eV": null, "upper_mark_eV": -1.0}, "S 3p": {"electrons_per_atom": 4.9, "centre_eV": -1.37, "lower_mark_eV": -2.5, "upper_mark_eV": -0.4}}, "shares_within_0.3_eV_of_the_valence_band_top_percent": {"S 3p": 94, "Ho 5d": 1, "Sm 5d": 1, "the rest": 4}, "shares_within_0.3_eV_of_the_conduction_band_bottom_percent": {"Ho 5d": 35, "Sm 5d": 24, "S 3p": 6, "the rest": 35}, "shares_of_the_highest_filled_state_percent": {"S 3p": 98, "the rest": 2}, "shares_of_the_lowest_empty_state_percent": {"Ho 5d": 36, "Sm 5d": 23, "S 3p": 5, "the rest": 36}}, "ground_state": {"method": "r²SCAN+rVV10", "program": "our DFT code", "energy_above_hull_meV_per_atom": 4, "magnetic_order_without_4f_moments": "none"}, "notes_on_the_results": {"notes": ["Part of Sm 5d lies far down, among the s bands, which pull its lower mark down to −11.0 eV, and can pull its centre too, which comes out at −2.72 eV, so neither is given as a value.", "Part of Ho 5d lies far down, among the s bands, which pull its lower mark down to −11.2 eV, and can pull its centre too, which comes out at −2.85 eV, so neither is given as a value.", "The highest energy at which Cs 5p holds most of the states is −7.48 eV, and the next band begins 4.40 eV above that."]}, "run_times": {"this_property": ["Our DFT code, r²SCAN+rVV10 single point with density of states (12 atoms, 75 k-points, 700-point k-mesh for the density of states): 47 s on 16 vCPUs (Intel Xeon)."]}}